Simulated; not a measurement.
{"formula": "C2H6O2S", "space_group": "Cmcm", "property": "effective masses", "method": {"name": "r²SCAN+rVV10 without spin–orbit coupling or phonons, as the bare bands' conductivity masses, averaged over each edge's carriers at 300 K", "program": "The DFT code and BoltzTraP2 26.3.1", "known_error": "We have no test on crystals of molecules, whose masses depend strongly on the functional, and whose real carriers often hop as small polarons."}, "notes": ["A carrier's mass is the harmonic mean over directions.", "The distance to the next band is the least at one k-point, among the states within 0.1 eV of the edge.", "The remaining notes are on the crystal's structure and ground state.", "In a crystal of molecules, the gap in r²SCAN+rVV10 was typically 35 to 45% narrower than by G₀W₀ in our tests."], "structure": {"cell": {"a": 7.036, "b": 7.903, "c": 7.06}, "sites": [["C", "8f", 0, 0.2172, 0.0541], ["H", "8f", 0, 0.2963, 0.5725], ["H", "16h", 0.1275, 0.1394, 0.0607], ["O", "8g", 0.1756, 0.4519, 0.25], ["S", "4c", 0, 0.3548, 0.25]], "relaxed_in": "r²SCAN+rVV10", "starting_structure": "a measured one, of the deuterated compound, from the Crystallography Open Database"}, "values": {"electron_mass_mₑ": 0.78, "electron_masses_by_direction_mₑ": {"along a": 0.72, "along c": 0.81, "along b": 0.83}, "electron_density_of_states_mass_mₑ": 0.76, "effective_density_of_conduction_states_at_300_K_per_cm3": 1.7e+19, "conduction_bottom_at": "Γ", "distance_to_the_next_conduction_band_eV": 0.33, "hole_mass_mₑ": 2.7, "hole_masses_by_direction_mₑ": {"along c": 1.2, "along b": 5.3, "along a": 8.4}, "hole_density_of_states_mass_mₑ": 3.3, "effective_density_of_valence_states_at_300_K_per_cm3": 1.5e+20, "valence_top_at": "Γ", "distance_to_the_next_valence_band_eV": 0.29}, "ground_state": {"method": "r²SCAN+rVV10", "program": "dft", "energy_above_hull_meV_per_atom": 149, "magnetic_order": "none"}, "run_times": {"this_property": ["r²SCAN+rVV10 single point with band energies, 5 runs (22 atoms, 60 k-points): from 5 s (bands at 62 k-points) to 8 s (bands at 320 k-points) on 16 vCPUs, summing to 33 s.", "BoltzTraP2, band interpolation and Boltzmann transport (22 atoms, 7 bands, 343 irreducible k-points): 6 s on 4 vCPUs (AMD EPYC).", "Together these used 9.2 vCPU-minutes."]}}